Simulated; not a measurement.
{"material": "amorphous SiO₂/largely crystalline HfO₂ with an oxide layer of Hg, at 3.6×10¹⁴ cations/cm²", "family": "thinner and thicker dipole layers between amorphous silica and largely crystalline hafnia", "design": {"dopant": "Hg", "codopant": null, "share": 50, "cations": 4}, "added_cations_1e14_per_cm2": {"Hg": 3.63}, "method": "Learned potentials made this structure. NEP89 quenched the two films, and PET-MAD relaxed them, and then, with every mass set to 25 u, melted the middle of the stack at 5000 K, held it at 3200 K for 4.5 ps, cooled it to 1400 K in 9 ps and then to 100 K, and relaxed it. r²SCAN at 500 eV (PAW, Γ point, dipole correction) then relaxed it for up to 12 steps, towards 0.12 eV/Å. Atoms tagged 0 stayed where the potentials put them, and those tagged 2 moved as one body. The undoped stacks' and crystalline oxides' values were calculated beforehand in the DFT code, with the same PAW files. A threshold shift is the vacuum step of a blank, which is the same stack with a layer of HfO₂, less this stack's. The blank's layer has as many cations as this one. What HSE06 adds to the blank is taken from a blank with eight. No cell was tested for whether bonds still join the silica to the hafnia.", "check_against_measurements": "At this dose the method failed its check. With La, Al and Y, mean shifts from the blank were 0.165 V off, where predicting no shift gives 0.166, though the three came out in the measured order. From the stack with no layer, which wasn't the check's zero, they were 0.05 V off. The measured values were interpolated or scaled from other doses, and the other elements and quantities are unchecked at this one. No measured shift was compared for Hg.", "limits": "There is no silicon channel, gate metal or fixed charge, and the layer was put at the interface by hand. The potentials have no explicit long-range electrostatics. PET-MAD's energies favour large dipoles more than r²SCAN's do, so it probably exaggerates differences between layers. The slab's free faces can set its gap. The melt's height is fixed by an assumed volume for each oxide, which the added thickness mostly repeats.", "note": "This is one small glass. Its step scatters from glass to glass by 0.6 to 1.2 V, depending on the layer, so only the mean of many is a prediction. A state's shares are as the DFT code divides it among the atoms, and another division would give other shares.", "zero_of_the_shifts": "The blank only adds HfO₂ to HfO₂, which should shift nothing, yet its vacuum step lies 0.21 ± 0.05 V from that of the stack with no layer, for an unknown cause. So the zero of these shifts is unsure by about that much, and those from the blank were mostly more negative than the measured ones.", "threshold_shift_of_all_cells_V": {"mean": -0.625, "standard_error": 0.087, "cells": 96, "mean_from_the_stack_with_no_layer": -0.365}, "r2SCAN": {"vacuum_step_hafnia_less_silica_eV": -0.397, "slab_gap_eV": 2.521, "highest_filled_state_shares": {"O": 0.95, "Si": 0.0, "Hf": 0.05, "Hg": 0.0}, "lowest_empty_state_shares": {"O": 0.52, "Si": 0.02, "Hf": 0.04, "Hg": 0.42}, "threshold_shift_V": -0.979, "largest_force_left_eV_per_angstrom": 0.073, "dopants": {"Hg": {"effective_coordination_number": 2.09, "oxygen_bond_angstrom": 2.045, "share_of_its_oxygens_on_Si": 0.5, "share_of_its_oxygens_on_Hf": 0.5}}, "Si_O_Si_bridges": 46, "oxygens_on_one_Si": 4, "O_O_bonds": 0}, "structure_from_the_learned_potentials": {"cell_angstrom": [10.5, 10.5, 28.0], "elements": "O O O O Si O O Si O O O Si O O Si O O Si O O O O O O O O O O Si O Si O Si O O Si O Si O O O O Si O Si O O Si O O Si Si Si O O Si O O O O O Si Si O Si Si O Si Si Si O O O O O O O O O O Hf Hf Hf Hf Hf O Hf O O Hf Hf O O O O O O O O Hf O O O Hf Hf O Hf O O Hf Hf O Hf O O Hf O O O O O O Hf O O Hf Hf Hf O O Hf Hf Hf O Hf O O O O O O O O O Hg Hg O Hg O Hg O O", "tags": "01000010101100001000110010110110011101110110101010101000111111100011011021212121222121112212122222112212122111122221211112211211211122221111122111111111", "positions_angstrom": [[1.927, 1.31, 7.775], [8.265, 8.626, 12.05], [3.949, 4.829, 6.003], [0.362, 1.265, 5.654], [1.901, 1.433, 6.142], [4.692, 8.739, 5.519], [5.768, 4.41, 13.145], [2.369, 4.428, 6.133], [1.279, 1.484, 12.163], [0.579, 6.617, 7.577], [0.939, 6.532, 11.851], [5.664, 5.407, 11.864], [9.398, 4.539, 7.354], [5.057, 4.369, 8.204], [8.849, 8.543, 6.199], [2.846, 0.21, 5.627], [0.98, 9.212, 12.135], [0.757, 1.27, 8.891], [10.086, 7.746, 5.478], [2.122, 8.178, 5.998], [9.466, 0.427, 11.879], [9.003, 5.904, 11.919], [7.41, 8.107, 5.566], [7.438, 3.297, 8.58], [5.493, 2.4, 10.261], [5.612, 6.641, 6.813], [4.996, 7.978, 9.771], [2.581, 7.936, 10.471], [5.364, 5.053, 6.773], [0.285, 3.945, 11.938], [5.404, 0.924, 10.974], [6.166, 9.104, 7.637], [8.04, 3.655, 7.102], [2.868, 3.456, 11.407], [10.486, 5.229, 9.688], [8.977, 8.312, 9.318], [9.86, 1.13, 8.086], [0.547, 0.174, 11.589], [4.448, 0.66, 12.294], [0.857, 2.614, 9.786], [2.357, 2.89, 5.58], [8.412, 9.774, 9.739], [7.959, 7.096, 11.523], [6.804, 4.389, 6.292], [1.374, 2.88, 11.301], [1.598, 4.3, 7.589], [4.326, 8.61, 12.373], [5.981, 8.136, 6.33], [6.886, 0.474, 11.54], [1.528, 5.65, 5.379], [4.347, 9.878, 13.427], [9.491, 1.085, 6.499], [6.033, 3.666, 9.364], [8.904, 10.156, 6.047], [3.611, 9.394, 7.825], [0.962, 7.053, 6.06], [6.297, 4.79, 10.508], [10.432, 8.061, 9.987], [7.97, 7.187, 9.922], [0.877, 0.086, 9.985], [6.6, 6.704, 12.255], [8.207, 10.114, 11.298], [4.062, 7.682, 11.078], [8.875, 8.168, 7.773], [4.966, 9.235, 8.716], [0.256, 5.11, 8.092], [4.235, 6.119, 11.554], [10.43, 5.379, 11.3], [3.306, 9.262, 6.226], [1.112, 7.964, 11.095], [5.035, 0.012, 9.693], [8.444, 2.309, 6.279], [2.575, 6.599, 22.559], [4.468, 3.031, 16.991], [2.571, 1.35, 22.562], [4.467, 8.232, 16.72], [6.073, 9.039, 22.618], [7.677, 5.578, 17.017], [4.32, 1.389, 20.608], [9.376, 4.863, 15.027], [9.574, 5.228, 21.088], [4.324, 2.642, 22.192], [0.824, 7.891, 22.19], [9.386, 4.379, 17.189], [7.822, 7.892, 22.189], [7.706, 3.084, 16.885], [0.912, 6.84, 18.381], [9.565, 0.184, 18.892], [7.822, 1.392, 20.607], [0.824, 2.641, 22.19], [0.896, 1.32, 18.509], [2.574, 9.039, 22.621], [7.761, 8.288, 16.935], [0.825, 4.113, 20.802], [0.819, 1.39, 20.606], [2.574, 3.79, 22.619], [9.572, 6.596, 22.56], [7.821, 6.641, 20.605], [9.513, 9.017, 14.956], [2.729, 9.356, 16.523], [6.072, 6.598, 22.56], [9.574, 3.787, 22.613], [9.44, 5.449, 18.922], [2.576, 10.478, 21.093], [9.632, 9.37, 17.13], [6.073, 1.349, 22.562], [6.073, 5.228, 21.089], [4.246, 0.208, 16.995], [6.09, 5.527, 19.022], [7.784, 6.941, 18.508], [4.265, 1.582, 18.458], [7.823, 9.364, 20.802], [6.073, 10.478, 21.092], [9.574, 9.036, 22.613], [6.074, 3.79, 22.617], [7.869, 1.604, 18.383], [4.321, 6.639, 20.603], [9.65, 7.965, 18.602], [0.926, 0.082, 16.912], [2.616, 0.3, 19.038], [0.794, 8.032, 16.619], [4.323, 4.112, 20.802], [4.323, 7.89, 22.19], [7.826, 0.251, 16.915], [4.465, 5.545, 17.022], [7.824, 2.642, 22.19], [6.042, 9.481, 17.271], [6.068, 4.193, 17.499], [4.323, 9.362, 20.803], [2.565, 8.066, 18.36], [2.799, 4.329, 17.089], [4.294, 6.967, 18.446], [9.575, 10.477, 21.09], [0.827, 9.364, 20.803], [2.574, 5.227, 21.09], [7.823, 4.114, 20.801], [6.067, 0.239, 18.884], [2.47, 4.236, 15.214], [6.123, 2.72, 18.859], [9.807, 2.655, 18.177], [2.337, 2.699, 18.228], [9.574, 1.345, 22.562], [0.822, 6.638, 20.605], [2.626, 5.55, 18.913], [7.561, 4.598, 14.122], [9.729, 6.935, 14.968], [3.125, 9.751, 14.518], [2.939, 3.869, 13.381], [6.027, 8.077, 18.757], [7.603, 9.468, 14.412], [0.787, 5.214, 17.099], [5.658, 9.916, 14.401]]}, "structure_after_r2SCAN": {"cell_angstrom": [10.5, 10.5, 28.0], "elements": "O O O O Si O O Si O O O Si O O Si O O Si O O O O O O O O O O Si O Si O Si O O Si O Si O O O O Si O Si O O Si O O Si Si Si O O Si O O O O O Si Si O Si Si O Si Si Si O O O O O O O O O O Hf Hf Hf Hf Hf O Hf O O Hf Hf O O O O O O O O Hf O O O Hf Hf O Hf O O Hf Hf O Hf O O Hf O O O O O O Hf O O Hf Hf Hf O O Hf Hf Hf O Hf O O O O O O O O O Hg Hg O Hg O Hg O O", "tags": "01000010101100001000110010110110011101110110101010101000111111100011011021212121222121112212122222112212122111122221211112211211211122221111122111111111", "positions_angstrom": [[1.927, 1.31, 7.775], [8.262, 8.706, 11.977], [3.949, 4.829, 6.003], [0.362, 1.265, 5.654], [1.901, 1.433, 6.142], [4.692, 8.739, 5.519], [5.77, 4.52, 13.106], [2.369, 4.428, 6.133], [1.268, 1.534, 12.162], [0.579, 6.617, 7.577], [0.918, 6.562, 11.819], [5.642, 5.51, 11.836], [9.398, 4.539, 7.354], [5.057, 4.369, 8.204], [8.849, 8.543, 6.199], [2.846, 0.21, 5.627], [0.887, 9.244, 12.151], [0.757, 1.27, 8.891], [10.086, 7.746, 5.478], [2.122, 8.178, 5.998], [9.448, 0.529, 11.78], [8.961, 5.979, 11.821], [7.41, 8.107, 5.566], [7.438, 3.297, 8.58], [5.482, 2.48, 10.221], [5.612, 6.641, 6.813], [4.982, 8.049, 9.83], [2.56, 8.049, 10.521], [5.364, 5.053, 6.773], [0.209, 3.971, 11.918], [5.399, 1.002, 10.876], [6.166, 9.104, 7.637], [8.04, 3.655, 7.102], [2.79, 3.547, 11.31], [10.48, 5.245, 9.673], [8.958, 8.359, 9.307], [9.86, 1.13, 8.086], [0.535, 0.224, 11.591], [4.407, 0.818, 12.149], [0.794, 2.619, 9.775], [2.357, 2.89, 5.58], [8.407, 9.837, 9.667], [7.923, 7.18, 11.468], [6.804, 4.389, 6.292], [1.321, 2.919, 11.286], [1.598, 4.3, 7.589], [4.299, 8.78, 12.416], [5.981, 8.136, 6.33], [6.871, 0.542, 11.451], [1.528, 5.65, 5.379], [4.268, 10.159, 13.362], [9.491, 1.085, 6.499], [6.046, 3.726, 9.357], [8.904, 10.156, 6.047], [3.611, 9.394, 7.825], [0.962, 7.053, 6.06], [6.264, 4.886, 10.474], [10.408, 8.092, 9.973], [7.904, 7.263, 9.87], [0.914, 0.098, 9.992], [6.562, 6.824, 12.2], [8.201, 10.191, 11.22], [4.037, 7.814, 11.146], [8.875, 8.168, 7.773], [4.966, 9.235, 8.716], [0.256, 5.11, 8.092], [4.206, 6.239, 11.581], [10.395, 5.415, 11.281], [3.306, 9.262, 6.226], [1.074, 8.012, 11.099], [5.059, 0.079, 9.598], [8.444, 2.309, 6.279], [2.526, 7.421, 22.157], [4.406, 3.848, 16.576], [2.522, 2.171, 22.16], [4.346, 9.039, 16.478], [6.023, 9.861, 22.216], [7.652, 6.372, 16.624], [4.271, 2.211, 20.206], [9.425, 5.54, 14.712], [9.524, 6.05, 20.686], [4.274, 3.464, 21.79], [0.775, 8.713, 21.788], [9.364, 5.18, 16.837], [7.772, 8.714, 21.787], [7.657, 3.87, 16.464], [0.834, 7.637, 18.038], [9.498, 0.998, 18.499], [7.773, 2.214, 20.205], [0.774, 3.463, 21.788], [0.822, 2.153, 18.114], [2.524, 9.861, 22.219], [7.698, 9.085, 16.544], [0.775, 4.935, 20.4], [0.77, 2.212, 20.204], [2.524, 4.612, 22.217], [9.522, 7.418, 22.158], [7.771, 7.463, 20.203], [9.522, 9.691, 14.594], [2.593, 10.161, 16.422], [6.022, 7.42, 22.158], [9.524, 4.609, 22.211], [9.41, 6.28, 18.54], [2.526, 11.3, 20.691], [9.574, 10.176, 16.768], [6.023, 2.171, 22.16], [6.024, 6.05, 20.687], [4.229, 1.05, 16.584], [6.036, 6.335, 18.615], [7.722, 7.753, 18.115], [4.223, 2.399, 18.035], [7.773, 10.186, 20.4], [6.024, 11.3, 20.69], [9.524, 9.858, 22.211], [6.024, 4.612, 22.214], [7.8, 2.387, 17.971], [4.272, 7.461, 20.201], [9.57, 8.785, 18.236], [0.798, 0.95, 16.507], [2.551, 1.049, 18.556], [0.769, 8.884, 16.344], [4.273, 4.934, 20.4], [4.273, 8.712, 21.788], [7.786, 1.053, 16.487], [4.419, 6.354, 16.628], [7.774, 3.464, 21.788], [5.948, 10.271, 16.864], [6.015, 5.006, 17.087], [4.274, 10.184, 20.401], [2.498, 8.849, 18.122], [2.752, 5.152, 16.712], [4.258, 7.752, 18.088], [9.525, 11.299, 20.688], [0.778, 10.186, 20.401], [2.524, 6.049, 20.688], [7.773, 4.936, 20.399], [6.028, 1.058, 18.47], [2.358, 5.166, 14.837], [6.069, 3.538, 18.438], [9.738, 3.462, 17.81], [2.283, 3.498, 17.816], [9.524, 2.167, 22.16], [0.773, 7.46, 20.203], [2.578, 6.335, 18.519], [7.591, 4.892, 14.009], [9.695, 7.615, 14.626], [3.007, 10.23, 14.356], [2.84, 4.336, 13.173], [5.991, 8.884, 18.381], [7.575, 10.072, 14.171], [0.735, 6.038, 16.732], [5.589, 10.289, 14.34]]}, "run_times": ["melt and quench of 2 cells with the learned potential PET-MAD, 64 runs (152 atoms): 1,968 to 5,319 s each on 4 vCPUs (AMD EPYC, Intel Xeon).", "r²SCAN relaxation, 122 runs (152 atoms): 125 to 1,780 s each on 16 vCPUs (AMD EPYC, Intel Xeon).", "HSE06 single point, 4 runs (152 atoms): 335 to 426 s each on 16 vCPUs (AMD EPYC)."]}